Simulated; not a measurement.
{"formula": "ZnCr2SnO6", "space_group": "R3", "property": "orbital make-up of the electronic states", "method": {"name": "r²SCAN+U (U = 1 eV on Cr), with Löwdin's projections of the states", "program": "our DFT code", "known_error": "In our tests on eleven compounds of Cr to Ni, VASP's U, which acts on other orbitals than our DFT code's, gave the d states 1 to 9 points more of the valence edge, in one made the lowest empty state another band's, and moved the d states' centre up by up to 0.4 eV and the anion's p down by up to 0.6 in the five where those were compared, while another choice of orbitals often changes a share by 10 to 60% of itself."}, "notes": ["Our DFT code projects the states on free atoms' orbitals, made orthogonal by Löwdin's method, and our own script averages over energy, so counts and shares are approximate.", "A shell's centre is the mean energy of the middle 80% of its filled states, over all its element's atoms, and its marks are the means around their 10% and 90% points. Its count includes its share of the bonds, so a formally empty shell has one too.", "What a shell has below the lowest energy that is counted, as in the 2s bands of N, O and F, is left out, so its count can be short.", "In our tests against measurement (in arXiv:1505.05245 and arXiv:2007.11150), r²SCAN put the d states of Zn and Cd 1.6 to 3.2 eV too high.", "Energies are from the valence-band top, and states are counted down to −12 eV, or −17 for Zn 3d and Sn 5s. A shell may have gaps between its marks, so its centre is a mean and needn't be a level. Weight in a distant band can pull a mark far out, and the centre too.", "The U lowers the filled states of the shell that it acts on and raises the empty ones, so these figures depend on its size.", "The shares of the highest filled and the lowest empty state are means over any states that are degenerate with them. Those within 0.3 eV can differ, since a flatter band nearby can outweigh that state.", "The rest of the states lies in shells that aren't named, such as most elements' outer s, or in no orbital, as between the atoms. Most metals' empty p shells aren't projected on, so their neighbours' counts and shares take in part of that weight.", "These states are calculated without spin–orbit coupling, which would split Sn 5p.", "The remaining notes are on the crystal's structure and ground state.", "In our tests on oxides, the gap in r²SCAN with a U missed measured ones by 0.5 eV on average, and was about as often too wide as too narrow.", "r²SCAN+U can choose the wrong magnetic order, or give one to a crystal that really has none."], "values": {"filled_shells": {"Zn 3d": {"electrons_per_atom": 9.9, "centre_eV": -4.83, "lower_mark_eV": -5.8, "upper_mark_eV": -2.7}, "Cr 3d": {"electrons_per_atom": 4.1, "centre_eV": -2.22, "lower_mark_eV": -5.4, "upper_mark_eV": -0.3}, "Sn 5s": {"electrons_per_atom": 0.7, "centre_eV": -6.96, "lower_mark_eV": -7.9, "upper_mark_eV": -2.5}, "Sn 5p": {"electrons_per_atom": 0.9, "centre_eV": -4.8, "lower_mark_eV": -6.2, "upper_mark_eV": -2.1}, "O 2p": {"electrons_per_atom": 5.1, "centre_eV": -3.45, "lower_mark_eV": -6.0, "upper_mark_eV": -1.3}}, "shares_within_0.3_eV_of_the_valence_band_top_percent": {"Cr 3d": 53, "O 2p": 41, "Zn 3d": 2, "Sn 5p": 1, "the rest": 3}, "shares_within_0.3_eV_of_the_conduction_band_bottom_percent": {"Cr 3d": 70, "O 2p": 13, "Sn 5s": 2, "Sn 5p": 1, "the rest": 14}, "shares_of_the_highest_filled_state_percent": {"Cr 3d": 51, "O 2p": 45, "Zn 3d": 1, "the rest": 3}, "shares_of_the_lowest_empty_state_percent": {"Cr 3d": 76, "O 2p": 9, "Sn 5s": 1, "Sn 5p": 1, "the rest": 13}, "other_spins_edge_below_the_valence_band_top_eV": 1.02, "other_spins_edge_above_the_conduction_band_bottom_eV": 0.13, "top_and_bottom_have_opposite_spins": false}, "structure": {"cell": {"a": 5.142, "c": 13.744}, "sites": [["Zn", "3a", 0, 0, 0], ["Cr", "3a", 0, 0, 0.2149], ["Cr", "3a", 0, 0, 0.7165], ["Sn", "3a", 0, 0, 0.5111], ["O", "9b", 0.0388, 0.6853, 0.7877], ["O", "9b", 0.047, 0.3574, 0.2858]], "relaxed_in": "r²SCAN+U (U = 1 eV on Cr)", "starting_structure": "a calculated one from the Alexandria database"}, "ground_state": {"method": "r²SCAN+U", "program": "our DFT code", "energy_above_hull_meV_per_atom": 104, "magnetic_order": "ferromagnetic"}, "run_times": {"this_property": ["Our DFT code, r²SCAN+U single point with density of states (10 atoms, 6×6×6 k-mesh, 13×13×13 k-mesh for the density of states, spin-polarised): 56 s on 16 vCPUs (AMD EPYC)."]}}